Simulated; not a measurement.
{"formula": "LaRhCu", "space_group": "P-6m2", "property": "orbital make-up of the electronic states", "method": {"name": "r²SCAN, with Löwdin's projections of the states", "program": "our DFT code", "known_error": "In our tests on 61 crystals, our DFT code and VASP agreed within 0.05 eV on a centre and 1 point on a share nine times in ten, but another choice of orbitals often changes a share by 10 to 60% of itself, and typically moves a centre by 0.1 eV, or by 0.3 for an early metal's d and 0.7 for a metal's p."}, "notes": ["Our DFT code projects the states on free atoms' orbitals, made orthogonal by Löwdin's method, and our own script averages over energy, so counts and shares are approximate.", "A shell's centre is the mean energy of the middle 80% of its filled states, over all its element's atoms, and its marks are the means around their 10% and 90% points. Its count includes its share of the bonds, so a formally empty shell has one too.", "Energies are from the Fermi level, and states are counted down to −12 eV, or −17 for La 5d. A shell may have gaps between its marks, so its centre is a mean and needn't be a level. Weight in a distant band can pull a mark far out, and the centre too.", "Densities of states are of both spins, and are converged to about 5%, except beside narrow peaks and in dips. Those at the Fermi level are averaged over about 0.1 eV, so beside a steep edge they take in its tail.", "The rest of the states lies in shells that aren't named, such as most elements' outer s, or in no orbital, as between the atoms. Most metals' empty p shells aren't projected on, so their neighbours' counts and shares take in part of that weight.", "The d shell of La is wide enough to take in part of the neighbours' states, so its weight in the filled states and at the Fermi level can be too high.", "The f shell of La is empty in the free atom, so its count is mixed in from other states, and its weight in the filled states and at the Fermi level depends much on the projection."], "values": {"filled_shells": {"La 5d": {"electrons_per_atom": 2.1, "centre_eV": -2.54, "lower_mark_eV": -4.4, "upper_mark_eV": -0.8}, "La 4f": {"electrons_per_atom": 0.2, "centre_eV": -1.89, "lower_mark_eV": -3.7, "upper_mark_eV": -0.4}, "Rh 4d": {"electrons_per_atom": 8.5, "centre_eV": -2.1, "lower_mark_eV": -3.8, "upper_mark_eV": -0.9}, "Cu 3d": {"electrons_per_atom": 9.7, "centre_eV": -3.12, "lower_mark_eV": -3.7, "upper_mark_eV": -1.6}}, "states_at_the_fermi_level_per_eV_per_atom": 0.56, "mean_states_per_eV_per_atom_in_ranges_from_the_fermi_level": {"−1.5 to 0 eV": 1.04, "−0.3 to 0 eV": 0.64, "0 to 0.3 eV": 0.61, "0 to 1.5 eV": 0.69}, "shares_at_the_fermi_level_percent": {"Rh 4d": 33, "La 5d": 28, "Cu 3d": 13, "La 4f": 3, "the rest": 23}, "states_at_the_fermi_level_per_eV_per_atom_of_its_element": {"La 5d": 0.47, "La 4f": 0.055, "Rh 4d": 0.56, "Cu 3d": 0.23}}, "structure": {"cell": {"a": 4.276, "c": 3.97}, "sites": [["La", "1a", 0, 0, 0], ["Rh", "1d", "1/3", "2/3", 0.5], ["Cu", "1f", "2/3", "1/3", 0.5]], "relaxed_in": "r²SCAN", "starting_structure": "a calculated one from the Alexandria database"}, "ground_state": {"method": "r²SCAN", "program": "our DFT code", "energy_above_hull_meV_per_atom": 116, "magnetic_order": "none"}, "notes_on_the_results": {"notes": ["Within 1.5 eV of the Fermi level the density of states, per eV and atom and averaged over about 0.1 eV, is highest (2.64) at −1.40 eV. It stays above half of that from −2.53 to −1.07 eV, which reaches beyond those 1.5 eV. Within 1.5 eV of the Fermi level it is lowest (0.21) at −0.55 eV.", "The remaining notes are on the crystal's structure and ground state.", "Another structure of this formula, one from Alexandria in space group Imma, lies 55 meV per atom below the crystal."]}, "run_times": {"this_property": ["Our DFT code, r²SCAN single point with density of states (3 atoms, 900 k-points, 5,508-point k-mesh for the density of states): 39 s on 4 vCPUs (Intel Xeon)."]}}